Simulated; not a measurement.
{"formula": "Li2PaCoH8", "space_group": "P2/m", "property": "electric field gradients and quadrupole couplings", "method": {"name": "r²SCAN", "program": "dft", "known_error": "In our tests on 74 crystals, none a known magnet or with a U, 83 quadrupole couplings lay typically 10% from the measured ones, but small ones can be far off, and in four salts with nearly degenerate d orbitals Fe's Mössbauer splittings were mostly 1.6 to 3 times too large."}, "notes": ["The gradients are for atoms at rest. Vzz is the tensor's principal value of largest size. A coupling is the size of eQVzz/h, for the isotope's tabulated quadrupole moment Q (Stone, IAEA, INDC(NDS)-0833, 2021). A site's number counts its element's sites in the structure's order.", "Spin–orbit coupling is left out, which can move the gradients at and beside Pa. In our tests it moved some heavy elements' by next to nothing, and Bi's in Bi₂Se₃ by over half.", "The gradients are those of the magnetic state, whose order, uneven filling of the orbitals or slight distortion can give a site a gradient or an asymmetry that the structure's symmetry forbids. Where it makes a site's atoms differ, the largest is given. An NQR line leaves out the hyperfine field of that order, which would split it.", "Our tests had no ²H.", "The remaining notes are on the crystal's structure and ground state.", "Few compounds of Pa have been made, so a missing competing phase is likelier than usual.", "A partly filled 5f shell has several states in r²SCAN, and a calculation can end in one that is up to 0.1 eV per atom above the lowest, with another gap and another ranking of the magnetic orders. In our tests, r²SCAN's volumes for metals with moments on uranium, plutonium or americium ran from 6% too small to 15% too large.", "The ground state's moments on protactinium are the spins alone, without the orbital moments that spin–orbit coupling brings. The real moments on protactinium, and their order, may be quite different, and in many such metals they vanish.", "DFT can miss strong correlation in the 5f bands of protactinium, so the real states at the Fermi level may be quite different.", "r²SCAN can give a metal moments that are too large, or that the real one lacks, and can choose the wrong order."], "caution": "Some of these results are doubtful; see the notes after them.", "structure": {"cell": {"a": 4.413, "b": 4.289, "c": 5.225, "beta": 104.34}, "sites": [["Li", "2m", 0.434, 0, 0.72], ["Pa", "1b", 0, 0.5, 0], ["Co", "1h", 0.5, 0.5, 0.5], ["H", "2m", 0.2061, 0, 0.9604], ["H", "2n", 0.4391, 0.5, 0.7916], ["H", "4o", 0.2435, 0.2522, 0.3991]], "relaxed_in": "r²SCAN", "starting_structure": "a calculated one from the Alexandria database"}, "values": {"sites": {"Li": {"Vzz_1e21_V_per_m2": 0.06, "asymmetry": 0.4, "isotope": "7Li", "quadrupole_coupling_size_MHz": 0.061, "highest_NQR_line_MHz": 0.031}, "Pa": {"Vzz_1e21_V_per_m2": null}, "Co": {"Vzz_1e21_V_per_m2": 4.88, "asymmetry": 0.02, "Vzz_axis": "towards a neighbouring H", "isotope": "59Co", "quadrupole_coupling_size_MHz": 49.6, "highest_NQR_line_MHz": 10.6}, "H1": {"Vzz_1e21_V_per_m2": -0.26, "asymmetry": 1.0, "isotope": "2H", "quadrupole_coupling_size_MHz": 0.018, "highest_NQR_line_MHz": 0.018}, "H2": {"Vzz_1e21_V_per_m2": 0.71, "asymmetry": 0.37, "isotope": "2H", "quadrupole_coupling_size_MHz": 0.049, "highest_NQR_line_MHz": 0.041}, "H3": {"Vzz_1e21_V_per_m2": 0.8, "asymmetry": 0.58, "isotope": "2H", "quadrupole_coupling_size_MHz": 0.055, "highest_NQR_line_MHz": 0.05}}}, "ground_state": {"method": "r²SCAN", "program": "dft", "energy_above_hull_meV_per_atom": 64, "magnetic_order": "ferromagnetic", "kind_of_order_is_decided_in_this_method": false}, "notes_on_the_results": {"notes": ["In 10²¹ V/m², Vzz comes out as +47.9 (asymmetry 0.72) at Pa. That isn't given as a value, since the f shell may be partly filled, and this calculation can't be relied on for which of its orbitals are filled.", "By Löwdin's projections, Co's d orbitals hold 7.93 electrons, and dxy + dx²−y² − (dxz + dyz)/2 − dz² is −0.01, with z along the axis of Vzz. These counts move charge from anions to cations, so they compare only between sites with like neighbours, and to about 0.03 electron. A positive imbalance makes Vzz more positive, but uneven p orbitals, which aren't counted, often outweigh it.", "At Li, H1, H2 and H3, a coarser mesh of k-points may change the gradient by up to a quarter, or by 0.04 × 10²¹ V/m² where it is small.", "Where the asymmetry is near 1, Vzz's sign and axis say little.", "The remaining notes are on the crystal's structure and ground state.", "The magnetic order is undecided, since the lowest states are too close to rank with confidence.", "Spin–orbit coupling takes the ground state's density of states at the Fermi level from 0.18 to 0.24 per eV per atom."]}, "run_times": {"this_property": ["r²SCAN single point with electric field gradients, 2 runs (12 atoms, spin-polarised): 20 s (910 k-points) and 45 s (1,920 k-points) on 16 vCPUs (AMD EPYC).", "r²SCAN single point (12 atoms, 960 k-points, spin-polarised): 23 s on 16 vCPUs (AMD EPYC).", "Together these used 23 vCPU-minutes."]}}